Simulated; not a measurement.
{"formula": "C13H17NO2S", "space_group": "P-1", "property": "orbital make-up of the electronic states", "method": {"name": "r²SCAN+rVV10, with Löwdin's projections of the states", "program": "our DFT code", "known_error": "In our tests on 61 crystals, our DFT code and VASP agreed within 0.05 eV on a centre and 1 point on a share nine times in ten, but another choice of orbitals often changes a share by 10 to 60% of itself, and typically moves a centre by 0.1 eV, or by 0.3 for an early metal's d and 0.7 for a metal's p."}, "notes": ["Our DFT code projects the states on free atoms' orbitals, made orthogonal by Löwdin's method, and our own script averages over energy, so counts and shares are approximate.", "A shell's centre is the mean energy of the middle 80% of its filled states, over all its element's atoms, and its marks are the means around their 10% and 90% points. Its count includes its share of the bonds, so a formally empty shell has one too.", "What a shell has below the lowest energy that is counted, as in the 2s bands of N, O and F, is left out, so its count can be short.", "Energies are from the valence-band top, and states are counted down to −12 eV. A shell may have gaps between its marks, so its centre is a mean and needn't be a level. Weight in a distant band can pull a mark far out, and the centre too.", "The shares of the highest filled and the lowest empty state are means over any states that are degenerate with them. Those within 0.3 eV can differ, since a flatter band nearby can outweigh that state.", "The rest of the states lies in shells that aren't named, such as most elements' outer s, or in no orbital, as between the atoms.", "The remaining notes are on the crystal's structure and ground state.", "In a crystal of molecules, the gap in r²SCAN+rVV10 was typically 35 to 45% narrower than by G₀W₀ in our tests."], "structure": {"cell": {"a": 7.101, "b": 8.842, "c": 10.703, "alpha": 100.85, "beta": 100.81, "gamma": 107.01}, "sites": [["C", "2i", 0.2006, 0.4291, 0.2177], ["C", "2i", 0.2028, 0.5776, 0.2898], ["C", "2i", 0.2224, 0.2493, 0.0128], ["C", "2i", 0.2289, 0.4109, 0.0907], ["C", "2i", 0.2313, 0.7126, 0.2361], ["C", "2i", 0.2398, 0.8745, 0.3125], ["C", "2i", 0.2592, 0.5468, 0.038], ["C", "2i", 0.259, 0.695, 0.1091], ["C", "2i", 0.2563, 0.0136, 0.5242], ["C", "2i", 0.258, 0.8655, 0.6869], ["C", "2i", 0.2579, 0.8969, 0.8298], ["C", "2i", 0.2765, 0.3227, 0.6501], ["C", "2i", 0.2832, 0.491, 0.6348], ["H", "2i", 0.0671, 0.1774, 0.953], ["H", "2i", 0.1197, 0.769, 0.6242], ["H", "2i", 0.1414, 0.2625, 0.68], ["H", "2i", 0.1447, 0.4846, 0.5659], ["H", "2i", 0.1269, 0.9313, 0.8454], ["H", "2i", 0.1803, 0.3255, 0.2607], ["H", "2i", 0.1869, 0.5928, 0.3895], ["H", "2i", 0.2687, 0.1768, 0.077], ["H", "2i", 0.2478, 0.7848, 0.8608], ["H", "2i", 0.2821, 0.8004, 0.0685], ["H", "2i", 0.2821, 0.5346, 0.9396], ["H", "2i", 0.2946, 0.5693, 0.7297], ["H", "2i", 0.3193, 0.2644, 0.9448], ["H", "2i", 0.3907, 0.8362, 0.6683], ["H", "2i", 0.4143, 0.5501, 0.6003], ["H", "2i", 0.3976, 0.9935, 0.8906], ["H", "2i", 0.4114, 0.3289, 0.7215], ["O", "2i", 0.2447, 0.9891, 0.2614], ["O", "2i", 0.2645, 0.0165, 0.6492], ["N", "2i", 0.2434, 0.8807, 0.4424], ["S", "2i", 0.2667, 0.2007, 0.49]], "relaxed_in": "r²SCAN+rVV10", "starting_structure": "a measured one from the Crystallography Open Database"}, "values": {"filled_shells": {"C 2p": {"electrons_per_atom": 2.8, "centre_eV": -4.46, "lower_mark_eV": -8.4, "upper_mark_eV": -1.3}, "H 1s": {"electrons_per_atom": 0.7, "centre_eV": -4.89, "lower_mark_eV": -9.7, "upper_mark_eV": -2.4}, "O 2p": {"electrons_per_atom": 4.5, "centre_eV": -3.63, "lower_mark_eV": -8.0, "upper_mark_eV": -0.3}, "N 2p": {"electrons_per_atom": 3.7, "centre_eV": -2.99, "lower_mark_eV": -9.5, "upper_mark_eV": -0.1}, "S 3p": {"electrons_per_atom": 3.9, "centre_eV": -2.34, "lower_mark_eV": -6.9, "upper_mark_eV": -0.1}}, "shares_within_0.3_eV_of_the_valence_band_top_percent": {"O 2p": 28, "S 3p": 26, "C 2p": 22, "N 2p": 19, "H 1s": 3, "the rest": 2}, "shares_within_0.3_eV_of_the_conduction_band_bottom_percent": {"C 2p": 68, "O 2p": 20, "S 3p": 6, "H 1s": 3, "the rest": 4}, "shares_of_the_highest_filled_state_percent": {"O 2p": 40, "C 2p": 21, "N 2p": 20, "S 3p": 14, "H 1s": 2, "the rest": 3}, "shares_of_the_lowest_empty_state_percent": {"C 2p": 67, "O 2p": 20, "S 3p": 5, "H 1s": 3, "the rest": 4}}, "ground_state": {"method": "r²SCAN+rVV10", "program": "our DFT code", "energy_above_hull_meV_per_atom": 155, "magnetic_order": "none"}, "run_times": {"this_property": ["Our DFT code, r²SCAN+rVV10 single point with density of states (68 atoms, 36 k-points, 378-point k-mesh for the density of states): 2.5 min on 16 vCPUs (AMD EPYC)."]}}